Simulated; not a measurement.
{"material": "amorphous SiO₂/largely crystalline HfO₂ with an oxide layer of 75% Ga and 25% Te", "family": "dipole layers between amorphous silica and largely crystalline hafnia", "design": {"dopant": "Te", "codopant": "Ga", "share": 75}, "added_cations_1e14_per_cm2": {"Ga": 5.44, "Te": 1.81}, "method": "Learned potentials made this structure. NEP89 quenched the two films, and PET-MAD relaxed them, and then, with every mass set to 25 u, melted the middle of the stack at 5000 K, held it at 3200 K for 4.5 ps, cooled it to 1400 K in 9 ps and then to 100 K, and relaxed it. r²SCAN at 500 eV (PAW, Γ point, dipole correction) then relaxed it for up to 12 steps, towards 0.12 eV/Å. Atoms tagged 0 stayed where the potentials put them, and those tagged 2 moved as one body. The undoped stacks' and crystalline oxides' values were calculated beforehand in the DFT code, with the same PAW files. A threshold shift is the vacuum step of a blank, which is the same stack with a layer of HfO₂, less this stack's.", "check_against_measurements": "This method missed its check: for six elements, differences between mean shifts were 0.32 V off, where 0.25 was allowed and predicting no change gives 0.44. That supports a large change's direction, and not its size. The other quantities are unchecked. No measured shift was compared for Ga. No measured shift was compared for Te.", "limits": "There is no silicon channel, gate metal or fixed charge, and the layer was put at the interface by hand. The potentials have no explicit long-range electrostatics. PET-MAD's energies favour large dipoles more than r²SCAN's do, so it probably exaggerates differences between layers. The slab's free faces can set its gap. The melt's height is fixed by an assumed volume for each oxide, which the added thickness mostly repeats.", "note": "This is one small glass. Its step scatters from glass to glass by 0.6 to 1.2 V, depending on the layer, so only the mean of many is a prediction. A state's shares are as the DFT code divides it among the atoms, and another division would give other shares.", "zero_of_the_shifts": "The blank only adds HfO₂ to HfO₂, which should shift nothing, yet its vacuum step lies 0.26 ± 0.05 V from that of the stack with no layer, for an unknown cause. So the zero of these shifts is unsure by about that much, and those from the blank were mostly more negative than the measured ones. This layer's mean shift is negative from the blank and positive from the stack with no layer, so the calculation doesn't show which way it moves a threshold.", "threshold_shift_of_all_cells_V": {"mean": -0.071, "standard_error": 0.067, "cells": 128, "mean_from_the_stack_with_no_layer": 0.193}, "r2SCAN": {"vacuum_step_hafnia_less_silica_eV": -1.22, "slab_gap_eV": 4.309, "highest_filled_state_shares": {"Si": 0.0, "O": 0.91, "Hf": 0.02, "Te": 0.06, "Ga": 0.01}, "lowest_empty_state_shares": {"Si": 0.0, "O": 0.47, "Hf": 0.21, "Te": 0.26, "Ga": 0.05}, "threshold_shift_V": -0.38, "largest_force_left_eV_per_angstrom": 0.079, "dopants": {"Ga": {"effective_coordination_number": 4.1, "oxygen_bond_angstrom": 1.876, "share_of_its_oxygens_on_Si": 0.09, "share_of_its_oxygens_on_Hf": 0.82}, "Te": {"effective_coordination_number": 3.57, "oxygen_bond_angstrom": 1.942, "share_of_its_oxygens_on_Si": 0.14, "share_of_its_oxygens_on_Hf": 0.86}}, "Si_O_Si_bridges": 45, "oxygens_on_one_Si": 6, "O_O_bonds": 0}, "structure_from_the_learned_potentials": {"cell_angstrom": [10.5, 10.5, 29.0], "elements": "Si Si Si Si O Si O O O O O O O O Si O Si O O O O Si Si O Si O Si Si O Si O Si O O Si O O Si Si O Si O O O Si O Si O O O O O O O O Si O O O Si O O O O O O Si O O O Si O O O O Hf Hf Hf O O Hf O Hf O Hf O O Hf O O Hf Hf O O Hf Hf O O Hf Hf O O O O Hf O O Hf O Hf O O Hf O O O O O O O Hf O O O O Hf Hf O O O O O Hf Hf O O O O O O O O Hf Hf O O O O O O O O O Te Ga O Ga O Ga O Ga Ga Te O Ga", "tags": "101101010100101010011001100100000010100100011100110111110010110101011110122222222111122111122121111111221112212121212212111211212211122212122222111111111111111111111", "positions_angstrom": [[4.416, 1.189, 11.104], [0.029, 0.477, 6.346], [4.851, 4.304, 14.357], [1.486, 1.02, 10.022], [0.359, 4.674, 5.707], [9.449, 2.504, 11.121], [9.82, 3.483, 7.729], [8.811, 1.224, 11.897], [0.684, 6.24, 7.917], [7.4, 9.682, 12.776], [0.181, 1.954, 5.695], [3.672, 9.9, 7.998], [10.314, 7.558, 10.122], [10.15, 7.222, 5.718], [4.538, 3.888, 9.648], [7.643, 7.976, 5.796], [10.308, 6.168, 9.26], [6.54, 6.491, 7.594], [8.519, 3.264, 5.426], [5.052, 0.004, 10.158], [1.495, 8.014, 12.244], [5.299, 6.483, 8.606], [2.772, 0.63, 7.397], [4.169, 4.275, 12.894], [8.544, 10.12, 11.684], [7.267, 3.893, 7.648], [9.726, 9.904, 8.867], [3.16, 5.039, 11.924], [4.418, 3.445, 8.097], [9.18, 8.419, 6.222], [9.658, 9.838, 5.547], [4.358, 3.107, 6.527], [4.987, 6.878, 5.515], [2.139, 1.494, 8.625], [0.209, 4.966, 11.884], [1.559, 10.446, 6.555], [3.808, 8.96, 13.09], [0.732, 6.16, 6.287], [6.57, 6.749, 6.006], [5.252, 8.002, 9.191], [3.713, 6.039, 6.178], [9.44, 8.628, 7.842], [3.912, 6.239, 7.782], [5.009, 2.577, 10.475], [4.287, 9.287, 9.406], [3.604, 6.591, 11.854], [8.556, 4.02, 8.603], [9.779, 0.637, 7.791], [4.882, 1.027, 12.628], [7.882, 2.998, 16.253], [2.232, 6.563, 5.785], [0.394, 2.082, 10.542], [5.484, 5.244, 9.653], [9.709, 9.093, 12.224], [8.487, 3.109, 9.952], [0.009, 7.783, 11.738], [7.074, 5.351, 5.355], [8.817, 5.601, 8.926], [9.727, 3.707, 12.207], [9.993, 3.36, 6.118], [0.44, 5.072, 10.281], [2.758, 1.027, 11.041], [3.708, 4.437, 5.83], [0.648, 10.126, 9.708], [3.584, 1.677, 6.438], [5.698, 2.701, 17.751], [7.146, 3.866, 6.024], [3.198, 4.379, 10.433], [3.152, 8.76, 10.438], [8.551, 9.946, 10.032], [3.07, 8.117, 11.933], [5.812, 2.971, 5.793], [5.934, 10.486, 18.04], [0.691, 6.632, 23.592], [7.694, 6.631, 23.585], [4.194, 0.013, 22.114], [5.943, 2.677, 23.215], [7.693, 0.015, 22.116], [5.943, 4.148, 21.822], [9.446, 6.676, 21.629], [9.442, 2.677, 23.221], [4.141, 8.028, 16.509], [0.804, 4.406, 18.421], [8.943, 7.324, 15.048], [4.957, 10.211, 14.113], [5.945, 6.675, 21.629], [9.444, 4.148, 21.831], [2.494, 1.769, 19.534], [0.725, 5.536, 20.021], [2.585, 3.358, 18.131], [5.807, 7.021, 15.891], [7.694, 5.262, 22.112], [7.689, 3.825, 23.642], [2.44, 5.855, 17.92], [0.694, 5.264, 22.117], [7.438, 4.065, 17.933], [7.502, 2.809, 19.587], [9.774, 8.669, 17.914], [9.363, 1.861, 19.495], [3.971, 9.689, 17.875], [0.721, 2.814, 19.759], [6.866, 6.729, 13.93], [2.44, 1.428, 21.632], [2.442, 9.401, 21.831], [7.766, 9.522, 18.155], [0.452, 0.337, 19.91], [5.649, 5.302, 18.088], [0.691, 0.015, 22.118], [5.945, 1.425, 21.632], [6.075, 6.86, 19.422], [2.44, 6.679, 21.634], [4.136, 0.26, 19.897], [4.193, 5.263, 22.113], [7.794, 5.568, 19.708], [4.195, 6.63, 23.587], [6.621, 7.829, 17.618], [9.442, 9.399, 21.826], [4.194, 3.822, 23.64], [2.31, 0.4, 18.067], [5.944, 9.397, 21.825], [5.894, 1.481, 19.511], [7.758, 0.282, 19.916], [7.819, 8.139, 19.712], [0.693, 1.382, 23.592], [0.753, 8.056, 19.982], [9.527, 7.018, 19.54], [2.443, 2.677, 23.218], [6.568, 1.082, 15.117], [7.692, 9.073, 23.642], [0.69, 9.075, 23.643], [2.201, 8.452, 17.99], [10.034, 6.078, 17.758], [2.581, 7.063, 19.585], [2.442, 7.927, 23.219], [4.194, 9.072, 23.641], [0.694, 3.825, 23.645], [4.298, 2.79, 19.88], [7.694, 1.382, 23.591], [4.104, 5.597, 20.031], [4.192, 1.38, 23.586], [2.443, 4.149, 21.828], [9.443, 1.428, 21.635], [5.944, 7.925, 23.215], [9.442, 7.926, 23.215], [4.499, 5.675, 15.182], [8.848, 0.888, 17.667], [4.297, 3.069, 15.207], [1.664, 4.839, 12.544], [6.476, 4.128, 14.078], [1.169, 7.261, 15.512], [4.211, 0.275, 15.952], [6.06, 8.766, 14.915], [4.368, 8.089, 19.315], [7.982, 5.294, 14.467], [0.842, 9.509, 18.714], [7.369, 5.528, 16.276], [7.829, 8.632, 14.308], [9.48, 3.547, 18.201], [4.184, 4.234, 18.664], [9.977, 6.353, 12.376], [10.127, 7.41, 16.426], [5.216, 1.881, 16.163], [8.434, 1.233, 15.691], [8.27, 9.745, 15.91], [2.576, 7.114, 16.539]]}, "structure_after_r2SCAN": {"cell_angstrom": [10.5, 10.5, 29.0], "elements": "Si Si Si Si O Si O O O O O O O O Si O Si O O O O Si Si O Si O Si Si O Si O Si O O Si O O Si Si O Si O O O Si O Si O O O O O O O O Si O O O Si O O O O O O Si O O O Si O O O O Hf Hf Hf O O Hf O Hf O Hf O O Hf O O Hf Hf O O Hf Hf O O Hf Hf O O O O Hf O O Hf O Hf O O Hf O O O O O O O Hf O O O O Hf Hf O O O O O Hf Hf O O O O O O O O Hf Hf O O O O O O O O O Te Ga O Ga O Ga O Ga Ga Te O Ga", "tags": "101101010100101010011001100100000010100100011100110111110010110101011110122222222111122111122121111111221112212121212212111211212211122212122222111111111111111111111", "positions_angstrom": [[4.394, 1.209, 11.056], [0.029, 0.477, 6.346], [4.828, 4.259, 14.148], [1.474, 1.023, 10.017], [0.359, 4.674, 5.707], [9.427, 2.485, 11.093], [9.82, 3.483, 7.729], [8.784, 1.2, 11.857], [0.684, 6.24, 7.917], [7.221, 9.709, 12.621], [0.181, 1.954, 5.695], [3.672, 9.9, 7.998], [10.292, 7.563, 10.104], [10.15, 7.222, 5.718], [4.513, 3.909, 9.625], [7.643, 7.976, 5.796], [10.304, 6.17, 9.251], [6.54, 6.491, 7.594], [8.519, 3.264, 5.426], [5.03, -0.007, 10.153], [1.413, 8.178, 12.206], [5.299, 6.483, 8.606], [2.772, 0.63, 7.397], [4.185, 4.252, 12.671], [8.429, 10.12, 11.601], [7.267, 3.893, 7.648], [9.726, 9.904, 8.867], [3.091, 5.021, 11.814], [4.418, 3.445, 8.097], [9.18, 8.419, 6.222], [9.658, 9.838, 5.547], [4.358, 3.107, 6.527], [4.987, 6.878, 5.515], [2.139, 1.494, 8.625], [0.199, 4.936, 11.848], [1.559, 10.446, 6.555], [3.834, 8.954, 12.935], [0.732, 6.16, 6.287], [6.57, 6.749, 6.006], [5.256, 8.002, 9.193], [3.713, 6.039, 6.178], [9.44, 8.628, 7.842], [3.912, 6.239, 7.782], [4.975, 2.589, 10.424], [4.276, 9.278, 9.39], [3.431, 6.591, 11.769], [8.556, 4.02, 8.603], [9.779, 0.637, 7.791], [4.895, 1.104, 12.56], [8.004, 3.006, 15.927], [2.232, 6.563, 5.785], [0.378, 2.086, 10.524], [5.474, 5.252, 9.661], [9.509, 9.017, 12.207], [8.46, 3.094, 9.937], [-0.047, 7.791, 11.721], [7.074, 5.351, 5.355], [8.817, 5.601, 8.926], [9.703, 3.689, 12.172], [9.993, 3.36, 6.118], [0.436, 5.061, 10.253], [2.74, 1.025, 11.033], [3.708, 4.437, 5.83], [0.621, 10.13, 9.731], [3.584, 1.677, 6.438], [5.766, 2.713, 17.422], [7.146, 3.866, 6.024], [3.124, 4.395, 10.313], [3.085, 8.75, 10.344], [8.504, 9.953, 9.968], [2.985, 8.14, 11.846], [5.812, 2.971, 5.793], [5.988, 10.48, 17.698], [0.729, 6.596, 23.227], [7.733, 6.596, 23.22], [4.232, -0.023, 21.749], [5.982, 2.642, 22.85], [7.732, -0.021, 21.751], [5.982, 4.112, 21.457], [9.484, 6.641, 21.264], [9.481, 2.641, 22.856], [4.174, 7.984, 16.206], [0.86, 4.374, 18.06], [8.958, 7.274, 14.762], [5.094, 10.152, 13.88], [5.983, 6.64, 21.264], [9.483, 4.112, 21.466], [2.547, 1.746, 19.177], [0.774, 5.505, 19.657], [2.644, 3.328, 17.776], [5.826, 6.938, 15.642], [7.732, 5.227, 21.747], [7.728, 3.789, 23.277], [2.452, 5.826, 17.554], [0.732, 5.229, 21.752], [7.509, 4.051, 17.625], [7.553, 2.779, 19.263], [9.811, 8.638, 17.57], [9.423, 1.848, 19.164], [4.017, 9.655, 17.547], [0.787, 2.789, 19.406], [6.852, 6.647, 13.653], [2.479, 1.393, 21.267], [2.481, 9.365, 21.466], [7.805, 9.498, 17.82], [0.488, 0.306, 19.55], [5.676, 5.316, 17.727], [0.73, -0.021, 21.752], [5.984, 1.389, 21.267], [6.108, 6.846, 19.088], [2.478, 6.643, 21.269], [4.184, 0.226, 19.538], [4.232, 5.228, 21.748], [7.831, 5.535, 19.339], [4.234, 6.594, 23.222], [6.64, 7.825, 17.314], [9.481, 9.364, 21.461], [4.233, 3.787, 23.275], [2.356, 0.363, 17.726], [5.983, 9.361, 21.46], [5.953, 1.459, 19.165], [7.803, 0.251, 19.567], [7.868, 8.112, 19.38], [0.731, 1.347, 23.227], [0.789, 8.034, 19.635], [9.572, 6.993, 19.187], [2.482, 2.641, 22.852], [6.655, 1.071, 14.868], [7.73, 9.038, 23.277], [0.729, 9.039, 23.278], [2.234, 8.419, 17.639], [10.08, 6.04, 17.408], [2.605, 7.022, 19.226], [2.481, 7.892, 22.854], [4.232, 9.036, 23.276], [0.732, 3.789, 23.28], [4.352, 2.756, 19.526], [7.732, 1.346, 23.226], [4.128, 5.549, 19.668], [4.231, 1.345, 23.221], [2.482, 4.114, 21.463], [9.481, 1.392, 21.27], [5.982, 7.89, 22.85], [9.481, 7.89, 22.85], [4.455, 5.639, 14.935], [8.896, 0.884, 17.342], [4.262, 3.032, 14.993], [1.643, 4.747, 12.512], [6.448, 4.065, 13.888], [1.202, 7.247, 15.156], [4.285, 0.234, 15.667], [6.136, 8.692, 14.741], [4.397, 8.048, 18.987], [7.96, 5.227, 14.193], [0.883, 9.48, 18.357], [7.426, 5.504, 16.001], [7.872, 8.604, 14.098], [9.526, 3.53, 17.897], [4.242, 4.197, 18.294], [10.001, 6.333, 12.337], [10.177, 7.38, 16.095], [5.27, 1.851, 15.866], [8.522, 1.238, 15.392], [8.356, 9.745, 15.602], [2.614, 7.071, 16.176]]}, "run_times": ["melt and quench of 2 cells with the learned potential PET-MAD, 64 runs (165 atoms): 2,039 to 6,008 s each on 4 vCPUs (AMD EPYC, Intel Xeon).", "r²SCAN relaxation, 128 runs (165 atoms): 120 to 684 s each on 16 vCPUs (AMD EPYC, Intel Xeon).", "HSE06 single point, 4 runs (165 atoms): 611 to 783 s each on 16 vCPUs (AMD EPYC)."]}